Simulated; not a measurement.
{"formula": "YAlB4", "space_group": "Pbam", "property": "electric field gradients and quadrupole couplings", "method": {"name": "r²SCAN", "program": "dft", "known_error": "In our tests on 74 crystals, 83 quadrupole couplings of various elements lay typically 10% from the measured ones, and within 25% four times in five, though small ones can be far off."}, "notes": ["The gradients are for atoms at rest. Vzz is the tensor's principal value of largest size. A coupling is the size of eQVzz/h, for the isotope's tabulated quadrupole moment Q (Stone, IAEA, INDC(NDS)-0833, 2021). A site's number counts its element's sites in the structure's order."], "caution": "Some of these results are doubtful; see the notes after them.", "values": {"sites": {"Y": {"Vzz_1e21_V_per_m2": -1.17, "asymmetry": 0.7}, "Al": {"Vzz_1e21_V_per_m2": 0.84, "asymmetry": 0.06, "Vzz_axis": "along c", "isotope": "27Al", "quadrupole_coupling_size_MHz": 2.99, "highest_NQR_line_MHz": 0.895}, "B1": {"Vzz_1e21_V_per_m2": 1.04, "asymmetry": 0.73, "isotope": "11B", "quadrupole_coupling_size_MHz": 1.02, "highest_NQR_line_MHz": 0.555}, "B2": {"Vzz_1e21_V_per_m2": 1.54, "asymmetry": 0.18, "isotope": "11B", "quadrupole_coupling_size_MHz": 1.51, "highest_NQR_line_MHz": 0.761}, "B3": {"Vzz_1e21_V_per_m2": 1.1, "asymmetry": 0.72, "isotope": "11B", "quadrupole_coupling_size_MHz": 1.08, "highest_NQR_line_MHz": 0.586}, "B4": {"Vzz_1e21_V_per_m2": 0.74, "asymmetry": 0.97, "isotope": "11B", "quadrupole_coupling_size_MHz": 0.726, "highest_NQR_line_MHz": 0.416}}}, "structure": {"cell": {"a": 5.952, "b": 11.533, "c": 3.565}, "sites": [["Y", "4g", 0.1285, 0.1502, 0], ["Al", "4g", 0.1372, 0.4103, 0], ["B", "4h", 0.0266, 0.6922, 0.5], ["B", "4h", 0.1131, 0.5467, 0.5], ["B", "4h", 0.134, 0.9692, 0.5], ["B", "4h", 0.211, 0.8129, 0.5]], "relaxed_in": "r²SCAN", "starting_structure": "a calculated one from the Alexandria database"}, "ground_state": {"method": "r²SCAN", "program": "dft", "energy_above_hull_meV_per_atom": 13, "magnetic_order": "none"}, "notes_on_the_results": {"notes": ["By Löwdin's projections, Al's p orbital along the axis of Vzz holds 0.46 electrons, and the two across it 0.58 each on average. These counts move charge from anions to cations, so they compare only between sites with like neighbours, and to about 0.03 electron. In our tests an imbalance of under 0.2 electron followed the gradient poorly.", "At Y, B1, B2, B3 and B4, a coarser mesh of k-points may change the gradient by up to a quarter, or by 0.04 × 10²¹ V/m² where it is small.", "Where the asymmetry is near 1, Vzz's sign and axis say little."]}, "run_times": {"this_property": ["r²SCAN single point with electric field gradients, 2 runs (24 atoms): 16 s (360 k-points) and 22 s (728 k-points) on 16 vCPUs (Intel Xeon).", "r²SCAN single point (24 atoms, 360 k-points): 17 s on 16 vCPUs (Intel Xeon).", "Together these used 15 vCPU-minutes."]}}